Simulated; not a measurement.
{"formula": "C30H24Mo4N6Ni2O14", "space_group": "P-1", "property": "relaxed structure and formation energy", "method": {"name": "r²SCAN+rVV10", "program": "dft", "known_error": "On molecular and organic crystals with hydrogen in our tests, none with a Hubbard U, it put 14 formation energies 0.1 eV per atom below their measured enthalpies, and made volumes 5% too small, on average. Its competing phases and elements may have used any of our builds. Put on one zero, their energies agreed within 0.13 meV per atom in nine of ten, but about one magnetic run in fifty ended in another state."}, "notes": ["The hull is built from a list of measured and predicted phases of these elements, in the same method. Most of those were relaxed by a learned potential and then loosely by DFT, which in a few left the potential's cell as it was.", "In our tests the cohesive energies of 22 transition metals missed by 0.4 eV per atom on average, and a compound carries its elements' errors in proportion.", "The formation energy leaves out zero-point energy, which matters with so much hydrogen.", "An organic compound can lie far above the hull and still keep, since its bonds change only over high barriers.", "The groups are judged by their atoms' distances, and leave out bonds to metals.", "A label such as N1 counts that element's sites, in the structure's order.", "Our list of phases has no other structure of this formula, so none was compared.", "Without a U, the gap in r²SCAN+rVV10 of a compound with moments on an open d shell can be several times too narrow.", "r²SCAN+rVV10 can choose the wrong magnetic order, or give one to a crystal that really has none."], "caution": "Some of these results are doubtful; see the notes after them.", "structure": {"cell": {"a": 7.085, "b": 10.976, "c": 11.191, "alpha": 98.16, "beta": 90.25, "gamma": 105.71}, "sites": [["N", "2i", 0.0023, 0.276, 0.297], ["N", "2i", 0.1848, 0.1874, 0.0081], ["N", "2i", 0.2219, 0.1634, 0.5477], ["H", "2i", 0.0421, 0.7291, 0.9713], ["H", "2i", 0.0408, 0.2566, 0.6423], ["H", "2i", 0.0764, 0.5919, 0.3699], ["H", "2i", 0.1871, 0.6125, 0.6751], ["H", "2i", 0.1639, 0.4911, 0.028], ["H", "2i", 0.212, 0.1772, 0.2711], ["H", "2i", 0.3041, 0.4529, 0.7142], ["H", "2i", 0.2948, 0.7277, 0.4803], ["H", "2i", 0.3407, 0.6661, 0.0182], ["H", "2i", 0.4321, 0.1232, 0.9921], ["H", "2i", 0.4269, 0.0825, 0.4655], ["H", "2i", 0.4911, 0.3671, 0.3152], ["Ni", "1a", 0, 0, 0], ["Ni", "1b", 0, 0, 0.5], ["Mo", "2i", 0.2537, 0.9086, 0.7259], ["Mo", "2i", 0.2568, 0.8967, 0.2243], ["C", "2i", 0.0334, 0.6101, 0.6754], ["C", "2i", 0.1147, 0.29, 0.0183], ["C", "2i", 0.114, 0.5025, 0.3507], ["C", "2i", 0.1901, 0.2655, 0.6163], ["C", "2i", 0.1888, 0.2712, 0.2938], ["C", "2i", 0.232, 0.4132, 0.0167], ["C", "2i", 0.3096, 0.4991, 0.3486], ["C", "2i", 0.3383, 0.3755, 0.6551], ["C", "2i", 0.3451, 0.3798, 0.3185], ["C", "2i", 0.3784, 0.2072, 0.9971], ["C", "2i", 0.4058, 0.1682, 0.5177], ["C", "2i", 0.4343, 0.435, 0.0024], ["C", "2i", 0.4384, 0.7246, 0.4498], ["C", "2i", 0.4704, 0.6166, 0.3803], ["C", "2i", 0.4944, 0.6728, 0.0065], ["O", "2i", 0.1181, 0.9558, 0.8457], ["O", "2i", 0.1359, 0.9641, 0.3415], ["O", "2i", 0.173, 0.9074, 0.5754], ["O", "2i", 0.1645, 0.7326, 0.2055], ["O", "2i", 0.2122, 0.9499, 0.089], ["O", "2i", 0.3872, 0.8022, 0.7471], ["O", "2i", 0.4748, 0.0616, 0.7403]], "relaxed_in": "r²SCAN+rVV10", "before_relaxation": {"source": "a measured one from the Crystallography Open Database", "space_group": "P-1", "cell": {"a": 7.175, "b": 11.126, "c": 11.402, "alpha": 98.02, "beta": 90.1, "gamma": 106.23}, "sites": [["N", "2i", 0.0059, 0.2783, 0.2943], ["N", "2i", 0.1848, 0.1884, 0.0049], ["N", "2i", 0.2211, 0.1648, 0.5495], ["H", "2i", 0.0151, 0.7245, 0.9822], ["H", "2i", 0.0635, 0.2631, 0.6354], ["H", "2i", 0.0904, 0.5787, 0.355], ["H", "2i", 0.1519, 0.6053, 0.6853], ["H", "2i", 0.1774, 0.4771, 0.0204], ["H", "2i", 0.2153, 0.1963, 0.2762], ["H", "2i", 0.3094, 0.4434, 0.6985], ["H", "2i", 0.3173, 0.7223, 0.4675], ["H", "2i", 0.3651, 0.6609, 0.0136], ["H", "2i", 0.43, 0.1421, 0.9916], ["H", "2i", 0.4305, 0.0995, 0.4811], ["H", "2i", 0.4696, 0.3748, 0.3195], ["Ni", "1a", 0, 0, 0], ["Ni", "1b", 0, 0, 0.5], ["Mo", "2i", 0.2515, 0.9041, 0.728], ["Mo", "2i", 0.2598, 0.9028, 0.2273], ["C", "2i", 0.0241, 0.6092, 0.6838], ["C", "2i", 0.1182, 0.2884, 0.0124], ["C", "2i", 0.1204, 0.502, 0.341], ["C", "2i", 0.1897, 0.266, 0.6146], ["C", "2i", 0.19, 0.2742, 0.2941], ["C", "2i", 0.2332, 0.4105, 0.0127], ["C", "2i", 0.3131, 0.4989, 0.3449], ["C", "2i", 0.3374, 0.3752, 0.6525], ["C", "2i", 0.3434, 0.3816, 0.3195], ["C", "2i", 0.378, 0.2103, 0.9961], ["C", "2i", 0.405, 0.1706, 0.5232], ["C", "2i", 0.4345, 0.4344, 0.0014], ["C", "2i", 0.4419, 0.7229, 0.4445], ["C", "2i", 0.4726, 0.617, 0.3781], ["C", "2i", 0.4974, 0.6705, 0.0064], ["O", "2i", 0.1284, 0.9492, 0.8515], ["O", "2i", 0.1449, 0.9642, 0.3466], ["O", "2i", 0.1687, 0.9087, 0.5835], ["O", "2i", 0.1712, 0.7404, 0.2059], ["O", "2i", 0.2088, 0.9574, 0.0988], ["O", "2i", 0.3826, 0.7973, 0.7408], ["O", "2i", 0.4741, 0.0549, 0.7427]]}}, "values": {"formation_energy_eV_per_atom": -0.476, "energy_above_hull_meV_per_atom": 188, "cohesive_energy_eV_per_atom": 5.35, "band_gap_eV": 1.96, "gap_is_direct": true, "least_direct_gap_eV": 1.96, "density_g_per_cm3": 2.39, "volume_Å3_per_atom": 10.36, "magnetic_order": "ferromagnetic", "kind_of_order_is_decided_in_this_method": false, "net_moment_μB_per_formula_unit": 2.0, "covalent_groups_of_non_metals_per_formula_unit": {"C10H8N2": 3}, "dimensions_of_bonding": 3, "is_polar": false, "nearest_neighbours_Å": {"H–C": 1.08, "N–C": 1.34, "C–C": 1.38, "Mo–O": 1.72, "Ni–O": 1.98}, "neighbours": {"N1": "2 C at 1.34 Å (119° apart) and 1 Mo at 2.31 Å", "N2 and N3": "2 C at 1.34 Å (117 to 118° apart) and 1 Ni at 2.04 to 2.11 Å", "H1, H2, H3, H4, H5, H6, H7, H8, H9, H10, H11 and H12": "1 C at 1.08 Å", "Ni1": "4 O (2 at 1.98 and 2 at 2.04 Å) and 2 N at 2.11 Å [NiO₄N₂ octahedron]", "Ni2": "4 O (2 at 2.04 and 2 at 2.06 Å) and 2 N at 2.04 Å [NiO₄N₂ octahedron, angles 86 to 94°]", "Mo1": "4 O at 1.73 to 1.95 Å and 1 N at 2.31 Å [distorted MoO₄N trigonal bipyramid]", "Mo2": "4 O at 1.72 to 1.86 Å [MoO₄ tetrahedron]", "C1, C2, C4, C5, C10 and C11": "1 H at 1.08 Å, 1 N at 1.34 Å and 1 C at 1.38 to 1.39 Å (N–C–C 122 to 123°)", "C3, C6, C8, C9, C13 and C15": "1 H at 1.08 Å and 2 C at 1.38 to 1.40 Å (C–C–C 119 to 120°)", "C7, C12 and C14": "3 C at 1.39 to 1.49 Å", "O1, O2, O3 and O5": "1 Mo at 1.75 to 1.77 Å and 1 Ni at 1.98 to 2.06 Å (Mo–O–Ni 134 to 169°)", "O4 and O6": "1 Mo at 1.72 to 1.73 Å", "O7": "2 Mo at 1.86 and 1.95 Å (137° apart)"}, "shortest_distances_of_other_pairs_Å": {"Ni–Mo": 3.5, "Mo–Mo": 3.54}, "lowest_mixture_of_other_formulas": [{"formula": "(NH4)2MoO4", "space_group": "P2_1/c", "share_of_atoms": 0.562, "formation_energy_eV_per_atom": -1.036, "structure_is_from": "the Materials Project"}, {"formula": "C", "share_of_atoms": 0.375}, {"formula": "MoO2", "space_group": "P2_1/c", "share_of_atoms": 0.037, "formation_energy_eV_per_atom": -2.156, "structure_is_from": "the Materials Project"}, {"formula": "Ni", "share_of_atoms": 0.025}], "energy_above_that_mixture_meV_per_atom": 188}, "measured": ["Measured at an unlisted temperature: a = 7.175 Å, b = 11.126 Å, c = 11.402 Å, α = 98.02°, β = 90.10° and γ = 106.23° (Liang et al., RSC Advances, 2014; COD 7216865). The relaxed volume is 4.2% smaller. In the measured cell, the relaxed fractional coordinates put every atom but H within 0.14 Å of its measured place, and every H within 0.28 Å. A measured place of H is often rough, above all where it was found with X-rays, which hardly see H and put it too near the atom that it is bonded to."], "notes_on_the_results": {"notes": ["DFT reaches this structure both by itself and after a learned potential has taken the relaxation's first steps. No distortion of lower symmetry was looked for, except any that an order of spins or orbitals brings, so the crystal may be unstable against one.", "The formula unit of a net moment is C15H12Mo2N3NiO7.", "Another state ties with parallel spins, which are shown by convention.", "Through its 2 N and 4 O, each Ni shares corners with 4 Mo. Through its 1 N and 4 O, Mo1 shares corners with 2 Ni and 1 Mo (Mo–O–Mo 137°). Through its 4 O, Mo2 shares corners with 2 Ni and 1 Mo (Mo–O–Mo 137°). That count leaves out C.", "The formation energy is relative to N₂ molecules, H₂ molecules, ferromagnetic fcc Ni, bcc Mo, graphite and O₂ molecules.", "The magnetic order is undecided, since the lowest states are too close to rank with confidence.", "The band gap is direct, at the zone-boundary point k = (0, 0.5, 0). Both edges of the gap belong to the majority spin. Here k is in the reciprocal axes of the conventional cell."]}, "run_times": {"relaxation_and_ground_state": ["The learned potential PET-OMat, first guess at the structure, which DFT may not use (80 atoms): 59 s on 4 vCPUs (AMD EPYC).", "r²SCAN+rVV10 single point, 23 runs: from 11 s (80 atoms, 12 k-points, light settings) to 67 s (160 atoms, 24 k-points, spin-polarised) on 16 vCPUs (AMD EPYC), summing to 11 min.", "r²SCAN+rVV10 relaxation, 2 runs (80 atoms, 12 k-points, spin-polarised): 49 s (8 steps) and 53 s (9 steps) on 16 vCPUs (AMD EPYC).", "r²SCAN+rVV10 single point with band energies, 2 runs (80 atoms, 48 k-points, spin-polarised): 75 s (bands at 31 k-points) and 1.8 min (bands at 83 k-points) on 16 vCPUs (AMD EPYC).", "Together these used 4.3 vCPU-hours."]}}